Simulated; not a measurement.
{"formula": "CsCr(SO4)2", "space_group": "P-3", "property": "magnetic ordering temperature, exchange couplings and magnons", "method": {"name": "r²SCAN+U (U = 1 eV on Cr) fit to collinear orders' energies, with a classical Monte Carlo", "program": "The DFT code and UppASD 6.0.2", "known_error": "On oxides and fluorides with a U it was mostly too low, and came within a quarter of the measured ordering temperature for 7 of 9 in our first test but only 1 of 11 in a second, where it gave 0.1 to 2 times the measured one, and it was far too high for a ferromagnetic iodide."}, "notes": ["These values belong to the calculated collinear order, which may well not be the real one, and another order would have others.", "The couplings are from the energies of collinear orders, with the relaxed crystal held. 6 runs were made, in cells of up to 24 atoms. The k-meshes have 24 to 36 points.", "The Curie–Weiss temperature is much rougher than an ordering temperature, and can have the wrong sign where couplings compete.", "A coupling's neighbours are the number of such pairs that an atom of its first site has, on average.", "With the same couplings, quantum spins S would have mean-field and Curie–Weiss temperatures (S + 1)/S times as large as these classical ones.", "With a U the couplings and magnons may still be too strong. Classical spins order too low, which can hide that in the temperature.", "The remaining notes are on the crystal's structure and ground state.", "In our tests on oxides, the gap in r²SCAN with a U missed measured ones by 0.5 eV on average, and was about as often too wide as too narrow.", "r²SCAN+U can choose the wrong magnetic order, or give one to a crystal that really has none."], "caution": "Some of these results are doubtful; see the notes after them.", "values": {"curie_temperature_K": 3.1, "mean_field_temperature_K": 6.4, "curie_weiss_temperature_K": 6.4, "model_keeps_the_order": true, "magnon_bandwidth_meV": 1.6, "mean_spins_with_what_they_induce_μB": {"Cr": 3.0}, "chief_couplings": [{"pair": "Cr–Cr", "distance_Å": 4.84, "neighbours": 6, "J_meV": 0.27}, {"pair": "Cr–Cr", "distance_Å": 8.88, "neighbours": 2, "J_meV": 0.0}]}, "structure": {"cell": {"a": 4.839, "c": 8.882}, "sites": [["Cs", "1a", 0, 0, 0], ["Cr", "1b", 0, 0, 0.5], ["S", "2d", "1/3", "2/3", 0.313], ["O", "2d", "1/3", "2/3", 0.1494], ["O", "6g", 0.0667, 0.3579, 0.3684]], "relaxed_in": "r²SCAN+U (U = 1 eV on Cr)", "starting_structure": "a calculated one from the Open Quantum Materials Database"}, "ground_state": {"method": "r²SCAN+U", "program": "dft", "energy_above_hull_meV_per_atom": 0, "magnetic_order": "ferromagnetic", "kind_of_order_is_decided_in_this_method": false}, "notes_on_the_results": {"notes": ["They are fitted to E = −Σ J e·e over pairs of unit vectors, so a positive J favours parallel spins. There are 2 couplings, out to 8.9 Å, which take in those of longer bonds. The fit has no separate term for one bond within that reach, at 8.38 Å, so its coupling is either missing or taken in by others. The fit misses the energies by 0.00 meV per spin, where those energies span 1.1 meV per spin.", "All of one atom's couplings add up to: Cr +1.65 meV.", "In the model this order is stable against every small turn, so no spiral, canting or other order lies lower.", "In one direction its order has next to no stiffness, since its layers or chains are hardly coupled or since couplings cancel, and a lone layer or chain of such spins never quite orders. So the Monte Carlo's figure is only an estimate: the temperature at which the order spreads across the finite sample that was simulated, or across one of its layers. Whether and where the real crystal orders would depend on its anisotropy and on quantum fluctuations, which are left out.", "The magnons are from linear spin-wave theory without anisotropy, and the long waves' energy doesn't go as the square of their wavevector, so no stiffness is given for them.", "The remaining notes are on the crystal's structure and ground state.", "The magnetic order is undecided, since the lowest states are too close to rank with confidence."]}, "run_times": {"this_property": ["r²SCAN+U single point, 4 runs (24 atoms, spin-polarised): from 8 s to 16 s (both of those: 36 k-points) on 16 vCPUs (Intel Xeon), summing to 45 s.", "r²SCAN+U single point, 2 runs (24 atoms, 36 k-points, spin-polarised): 19 to 22 s each on 4 vCPUs (Intel Xeon).", "UppASD, classical Heisenberg Monte Carlo temperature scan with the model's ground state and spin waves (1 spin and 4 couplings per cell, supercells of some thousands of spins): 16 s on 16 vCPUs (Intel Xeon).", "Together these used 19 vCPU-minutes."]}}